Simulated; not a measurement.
{"property": "capture of carriers at a defect's level", "host": "α-Al₂O₃", "formula": "Al2O3", "space_group": "R-3c", "defect": "Ga on a site of Al next to Mg on a site of Al", "symbol": "Ga_Al–Mg_Al", "level": "(+2/+1)", "method": "Every value is calculated by DFT, and not measured, in our plane-wave PAW DFT code. Each is under its method's name: the screened hybrid HSE06; DD-r²SCAN, which is r²SCAN with a share of 1/ε∞ = 0.322 of unscreened exact exchange; the middle-range hybrid HISS; or plain r²SCAN, whose gap is too narrow. The cell has 190 sites, on r²SCAN's lattice, with one mean-value k-point and smooth cutoffs centred on 510 eV (HSE06 and HISS) and 540 eV (DD-r²SCAN and r²SCAN). Each charge's start came from a search of many sites, shapes and spins in r²SCAN and HSE06, on an earlier build. HSE06 relaxed those starts. To find two states that a downhill path joins, one charge's structure is then given the other charge and relaxed. Each method relaxed both states at those spins, and followed each along the line through the minima, with closed shells kept unpolarised. Lower electronic states were searched for at both minima's structures, and not at the other points. The points take a looser SCF tolerance than the default, which moved a test's energy by under 0.2 meV. Where the carrier leaves its orbital on the defect, the difference of the two curves is extended as a straight line. Levels have Kumagai and Oba's correction (Phys. Rev. B 89, 195205), and count from that method's own band edges. The ions beyond the cell are added, as a second vibration that a point charge displaces, to the relaxation energies, Huang–Rhys factors, light, barriers and cross-sections. Cross-sections follow Alkauskas, Yan and Van de Walle (Phys. Rev. B 90, 075202), on each method's anharmonic curves. All take HSE06's electron–phonon coupling with the bands within 26 meV of the edge, uncorrected for the cell's charge, and a point charge's Sommerfeld factor at HSE06's harmonic mean mass. That analysis is by our own code. There is no spin–orbit coupling, dispersion term, vibrational entropy or narrowing of the gap by vibrations.", "lab_check": {"result": "This kind missed most of the marks that were set before it was compared with measurements. Only its levels passed. The figures are HSE06's, mostly for Si, Ge and GaN, and no gate oxide or silicon nitride was checked.", "levels": "Passed in HSE06 and DD-r²SCAN, and missed in the other two. 55 of 57 were found, and missed by 0.13 eV on average (10% of the gap), and by up to 0.67. DD-r²SCAN's missed by 0.13, HISS's by 0.18 and r²SCAN's by 0.28. Differences within a host missed by 0.14 eV, which is 90% of their mean size, though those over 0.2 eV had the right sign in 93% of pairs. The only three in oxides (Ga₂O₃ and ZnO) were all about 0.4 eV too shallow (34 to 71% of their depth). HSE06's gaps of GaN and AlN are 8% too narrow, and the other hybrids' 5 to 16% too wide. Oxides' gaps may be further off.", "relaxation_energies": "Missed. 20 were too large by 0.17 eV on average (53% of the measured mean), as an offset and not a factor, and the other hybrids' were larger still. In GaN about 0.07 eV of that comes from how the measured ones are defined. Changes within a host were good to 28%, and those over 0.1 eV had the right sign in 96% of pairs. Ten phonon energies were 37% too low, largely as they leave out the ions beyond the cell.", "light": "Missed. All 16 energies were too low, by 0.45 eV on average (17%; DD-r²SCAN's missed by 12% and HISS's by 11%) and by up to 1.3 in ZnO, though changes over 0.2 eV within a host all had the right sign. Ten widths in GaN were within 11% on average, but their order was unreliable.", "cross_sections": "Missed badly. 30 of 44 got a value. The 16 that release under three times their relaxation energy were off by a median factor of 10, and by up to 10⁵. The other 14 were off by a median factor of about 6,000, and by up to 10¹⁰ or more, nearly all too low, as were all 7 at attractive centres.", "barriers": "Missed. The cross-sections' own had a value for only 11, which missed by 0.02 eV on average, or as much as their size. Of the 16 classical barriers on the curves, 8 were under 0.1 eV, and the rest were 0.12 to 2.3 eV. So a high barrier or a small cross-section here doesn't show that the real capture is slow."}, "known_error": "A random sample, of 69 levels of 25 defects, was repeated in HSE06 in a cell about twice as large, at one k-point. In gaps over 2 eV the levels moved by 0.3% of the gap on average, the relaxation energies by 1.5% of their mean and the barriers by 5% of theirs. In narrower gaps those were 1.3%, 7% and 27%, the last mostly in a few cases. Cross-sections typically moved under twofold, but at worst by over 10⁵ (in Ge). By the later, fuller set of those repeats, about one in nine distances between the minima, and one in seven Huang–Rhys factors, moved by 10% or more. Searching 26 crossings in all coordinates changed their barriers by about 20% of their mean, and lowered 5 by over 0.1 eV. In a small cell, VASP's HSE06 repeated 172 sums of the two relaxation energies to 0.3% of their mean in the wider gaps, and to 0.5% in the narrower. In one more it ended in another electronic state, and was 55% higher. A barrier that rests on an extended curve is rough. Searching 61 defects again, with three times the random moves, found a lower state at 7 of their 183 stable charges (4%).", "definitions": "Q is the mass-weighted distance along the straight line from the higher charge's minimum (x = 0) to the lower's (x = 1). A charge's relaxation energy is its energy at the other's structure above its own minimum. Its phonon energy is from the cell's curvature along Q about that minimum, and its Huang–Rhys factor counts the phonons in its relaxation. A barrier on the curves is the least classical energy at which the two states meet, with the carrier at its band's edge. Tunnelling or a crossing off the line can make a real activation energy far lower, and a repulsive centre's field adds to it. Marcus's is (released − λ)²/4λ, for the mean relaxation energy λ, where the two are within twofold. A capture is inverted if it releases more than the final charge's relaxation energy. Light's energies are vertical ones, between the level and that band's edge. They're given where they lie in the gap and both charges keep the carrier on the defect, and don't show that it glows. A width is at half height, for a Gaussian. It takes one vibration along the line for all those in the cell, and so is narrower than they would give wherever soft and stiff ones both take part. A cross-section is for direct capture by many phonons alone, into one final structure, and is the coefficient over √(3kT/m), with the density-of-states mass. It leaves out capture through excited or hydrogen-like states, other vibrations, Auger capture and light, so a real one can be far larger. The carrier is taken to be in its band, though many oxides trap holes by themselves. A host's atom between the sites, with an empty site beside it, has sometimes just swung aside by about 1 Å, with its bonds whole. A small v is a vacancy.", "notes_with_values_in_HSE06_unless_they_name_another_method": ["Some of these results are doubtful; see the notes after them."], "band_gap_eV": {"HSE06": 8.11, "DD-r²SCAN": 10.15, "HISS": 9.45, "r²SCAN": 7.15}, "level_above_valence_band_eV": {"HSE06": 0.51, "DD-r²SCAN": 1.56, "HISS": 1.0, "r²SCAN": -0.13}, "distance_between_the_minima_u½Å": {"HSE06": 1.56, "DD-r²SCAN": 1.7, "HISS": 1.71, "r²SCAN": 1.09}, "longest_move_of_an_atom_Å": {"HSE06": 0.17, "DD-r²SCAN": 0.19, "HISS": 0.19, "r²SCAN": 0.1}, "part_of_each_relaxation_energy_from_ions_beyond_the_cell_eV": 0.39, "states": [{"charge": 2, "net_spin_μB": 3, "structure_in_HSE06": "One Ga lies on a 6-fold site of Al, with 6 O at 1.87 to 2.08 Å. One Mg lies between the sites, with 6 O at 1.89 to 2.22 Å. A 6-fold site of Al is empty, 3.58 Å from the Ga and 1.38 Å from the Mg. Those two atoms are 2.93 Å apart.", "relaxation_is_a_rough_one_from_an_extended_curve_in": "HSE06 and r²SCAN", "relaxation_energy_eV": {"HSE06": 1.16, "DD-r²SCAN": 1.54, "HISS": 1.52, "r²SCAN": 0.64}, "phonon_energy_meV": {"HSE06": 55, "DD-r²SCAN": 58, "HISS": 58, "r²SCAN": 47}, "Huang_Rhys_factor": {"HSE06": 18.0, "DD-r²SCAN": 23.0, "HISS": 23.0, "r²SCAN": 8.9}}, {"charge": 1, "net_spin_μB": 2, "structure_in_HSE06": "One Ga lies on a 6-fold site of Al, with 6 O at 1.87 to 2.10 Å. One Mg lies between the sites, with 6 O at 1.88 to 2.28 Å. A 6-fold site of Al is empty, 3.58 Å from the Ga and 1.32 Å from the Mg. Those two atoms are 2.94 Å apart.", "relaxation_energy_eV": {"HSE06": 1.05, "DD-r²SCAN": 1.52, "HISS": 1.53, "r²SCAN": 0.68}, "phonon_energy_meV": {"HSE06": 58, "DD-r²SCAN": 62, "HISS": 62, "r²SCAN": 47}, "Huang_Rhys_factor": {"HSE06": 15.0, "DD-r²SCAN": 22.0, "HISS": 22.0, "r²SCAN": 9.6}}], "electron_capture": {"reaction": "Ga_Al–Mg_Al(+2) + e⁻ → Ga_Al–Mg_Al(+1)", "centre": "attractive", "energy_released_eV": {"HSE06": 7.6, "DD-r²SCAN": 8.59, "HISS": 8.44, "r²SCAN": 7.28}, "barrier_rests_on_an_extended_curve_in": "HSE06, DD-r²SCAN, HISS and r²SCAN", "barrier_on_the_curves_eV": {"HSE06": "over 2.5", "DD-r²SCAN": "over 2.5", "HISS": "over 2.5", "r²SCAN": "over 2.5"}, "Marcus's_barrier_eV": {"HSE06": "over 2.5", "DD-r²SCAN": "over 2.5", "HISS": "over 2.5", "r²SCAN": "over 2.5"}, "emitted_light_eV": {"HSE06": 6.55, "DD-r²SCAN": 7.07, "HISS": 6.91, "r²SCAN": 6.61}, "its_width_at_0_K_eV": {"HSE06": 0.55, "r²SCAN": 0.54}, "absorbed_light_that_frees_the_carrier_eV": {"DD-r²SCAN": 10.14}, "doubts_on_the_cross_section": "In HSE06 the capture releases over three times its relaxation energy, where one vibration gives far too little, and other routes usually take over. An attractive centre often captures much faster through its hydrogen-like states.", "direct_multiphonon_cross_section_at_300_K_cm²": {"HSE06": "under 1e-24", "DD-r²SCAN": "under 1e-24", "HISS": "under 1e-24", "r²SCAN": "under 1e-24"}, "in_HSE06": {"coupling_eV_per_u½Å": 0.01, "coupling_taken_at": "Ga_Al–Mg_Al(+2)", "Sommerfeld_factor_at_300_K": 20.0}}, "hole_capture": {"reaction": "Ga_Al–Mg_Al(+1) + h⁺ → Ga_Al–Mg_Al(+2)", "centre": "repulsive", "energy_released_eV": {"HSE06": 0.51, "DD-r²SCAN": 1.56, "HISS": 1.0, "r²SCAN": -0.13}, "barrier_on_the_curves_eV": {"DD-r²SCAN": 0.0, "HISS": 0.05}, "Marcus's_barrier_eV": {"HSE06": 0.08, "DD-r²SCAN": 0.0, "HISS": 0.05, "r²SCAN": 0.24}, "absorbed_light_that_frees_the_carrier_eV": {"HSE06": 1.56, "DD-r²SCAN": 3.08, "HISS": 2.53, "r²SCAN": 0.54}, "direct_multiphonon_cross_section_at_300_K_cm²": {"HSE06": 4.1e-19, "DD-r²SCAN": 9.9e-18, "HISS": 2.1e-18, "r²SCAN": 4.6e-22}, "its_range_among_the_hybrids_in_decades": 1.4, "in_HSE06": {"coupling_eV_per_u½Å": 0.033, "coupling_taken_at": "Ga_Al–Mg_Al(+2)", "Sommerfeld_factor_at_300_K": 0.0013, "coefficient_at_300_K_cm³_per_s": 3.3e-12, "cross_section_cm²": {"150 K": 3.9e-20, "450 K": 1.5e-18}, "its_activation_energy_near_300_K_eV": 0.09}}, "agreement_between_methods": {"the_level_lies": {"in the gap's lower half": "HSE06, DD-r²SCAN and HISS", "outside the gap": "r²SCAN"}, "the_lower_barrier_on_the_curves_is": {"the hole's": "HSE06, DD-r²SCAN, HISS and r²SCAN"}, "the_electron's_capture_is": {"inverted": "HSE06, DD-r²SCAN, HISS and r²SCAN"}, "the_hole's_capture_is": {"not inverted": "HSE06, HISS and r²SCAN", "inverted": "DD-r²SCAN"}, "range_of_λ_among_the_hybrids_as_percent_of_its_mean": 31}, "atoms_in_HSE06": {"orbital_that_takes_the_carrier": "By Löwdin's projections at x = 0.5 and one k-point, which can make like atoms differ, it has 55% on O9 (mostly p), 10% on O14 (mostly p) and 6% on O11 (mostly p), and 4% on the half of the atoms that is furthest from the defect.", "bonds_and_near_distances_that_change_most_Å_from_+2_to_+1": ["O13–Al2 1.933 → 2.090", "O9–Al1 1.993 → 1.847", "Al2–O9 1.939 → 1.809", "O15–Al3 1.877 → 1.975", "Al3–O9 1.907 → 1.823", "O5–Ga1 2.062 → 1.990"], "columns": "atom | place at x = 0, in Å from the defect's middle | move to x = 1, in Å | moments at x = 0 and 1, in μB | Bader charges likewise", "nearest_atoms": ["Ga1 | 0.02 -1.86 -1.03 | 0.01 0.00 -0.01 | 0.00 0.00 | 2.03 2.03", "Mg1 | -0.01 0.93 -0.18 | 0.02 -0.01 0.06 | 0.01 0.00 | 1.74 1.74", "O1 | -0.77 -3.36 -1.82 | 0.00 0.00 0.00 | 0.00 0.00 | -1.60 -1.61", "O2 | 1.72 -1.71 -1.83 | 0.01 -0.01 -0.02 | 0.00 0.00 | -1.61 -1.62", "O3 | 0.98 2.45 0.38 | 0.00 0.02 -0.01 | 0.03 0.01 | -1.70 -1.71", "O4 | -1.81 1.04 0.38 | 0.00 0.00 -0.01 | 0.03 0.02 | -1.70 -1.70", "O5 | 0.83 -0.65 0.43 | -0.01 -0.05 -0.06 | 0.04 0.01 | -1.61 -1.62", "O6 | -0.91 -0.34 -1.74 | -0.01 0.00 -0.01 | 0.00 0.00 | -1.63 -1.63", "O7 | 0.73 -3.15 0.39 | 0.00 -0.02 0.00 | 0.00 0.00 | -1.65 -1.66", "O8 | -1.48 -1.78 0.41 | -0.01 -0.01 0.00 | 0.01 0.01 | -1.65 -1.65", "O9 | 1.54 0.97 2.69 | -0.09 -0.03 -0.05 | 0.75 0.05 | -1.04 -1.67", "O10 | -0.83 2.25 2.70 | -0.01 0.01 0.00 | 0.75 0.74 | -1.04 -1.05", "O11 | -0.75 -0.44 2.71 | -0.02 -0.04 0.00 | 0.74 0.73 | -1.04 -1.05", "O12 | 1.56 0.84 -1.72 | 0.00 0.00 0.00 | 0.00 0.00 | -1.73 -1.73", "Al1 | -0.01 0.93 3.94 | 0.07 0.01 -0.08 | 0.03 0.02 | 2.59 2.59", "Al2 | 2.38 2.36 1.63 | -0.09 -0.11 0.09 | 0.01 0.00 | 2.59 2.59", "Al3 | 2.43 -0.55 3.42 | -0.06 0.10 -0.04 | 0.01 0.00 | 2.59 2.59", "O13 | 3.13 3.61 0.36 | 0.00 -0.01 0.00 | 0.00 0.00 | -1.72 -1.72", "O14 | 3.07 0.82 4.66 | 0.04 -0.01 0.07 | 0.10 0.00 | -1.64 -1.72", "O15 | 3.10 -1.73 4.71 | 0.00 0.02 -0.01 | 0.00 0.00 | -1.73 -1.72"]}, "curves_in_HSE06": {"columns": "x | Q in u½Å | the cell's energy in eV above its own minimum, of Ga_Al–Mg_Al(+2) | of Ga_Al–Mg_Al(+1). Brackets mark a point that the curve leaves out, as one charge's electrons are changing their state there or before it, and a dash one that wasn't obtained.", "points": ["-1.68 | -2.61 | 2.603 | (4.090)", "-1.24 | -1.93 | 1.405 | 2.678", "-0.82 | -1.28 | 0.606 | 1.695", "-0.41 | -0.64 | 0.148 | 1.054", "0.00 | 0.00 | 0.000 | 0.651", "0.25 | 0.39 | 0.053 | 0.431", "0.50 | 0.78 | 0.207 | 0.218", "0.75 | 1.17 | 0.444 | 0.059", "1.00 | 1.56 | (0.724) | 0.000", "1.39 | 2.17 | (1.064) | 0.160", "1.75 | 2.73 | – | 0.614", "2.12 | 3.30 | – | 1.414", "2.49 | 3.88 | – | 2.616"]}, "host_crystal": {"primitive_cell_Å": ["-4.7596 0.0000 0.0000", "2.3798 -4.1219 0.0000", "-2.3798 1.3740 4.3321"], "supercell_matrix": [[-2, -3, -1], [0, 2, -1], [3, 0, -1]], "nearest_image_Å": 12.7, "means_over_directions_in_r²SCAN": {"optical_permittivity": 3.1, "static_permittivity": 10.1, "mean_longitudinal_optical_phonon_meV": 108}, "masses_of_one_band_and_valley_in_HSE06": {"electron": {"density_of_states": 0.38, "harmonic_mean": 0.38}, "hole": {"density_of_states": 2.1, "harmonic_mean": 0.9}}}, "notes_on_the_results": {"notes_with_values_in_HSE06_unless_they_name_another_method": ["In Ga_Al–Mg_Al(+2), Mg has left its site.", "In the search for starts Ga_Al–Mg_Al(+2) had another spin within 0.1 eV, so its spin is undecided.", "This Ga_Al–Mg_Al(+1) lies 0.38 eV above the lowest that was found at that charge, and so is metastable. The level between the two charges' lowest states is at 0.14 eV from the valence band's edge.", "In Ga_Al–Mg_Al(+1), Mg has left its site.", "In HSE06 the carrier moves to other atoms on the way to the conduction band, and the curves follow it. Its first orbital might give a lower barrier.", "In DD-r²SCAN and HISS the carrier changes its orbital on the defect between the minima. The curves keep to one orbital, so barriers beyond that change are less sure.", "In r²SCAN the level lies outside the gap, so one of the two charges would give up its carrier to a band."]}, "run_times": ["HSE06 relaxation and search for lower electronic states in our DFT code, 4 runs (190 atoms): 24 to 39 s each on one H100.", "HSE06 in our DFT code: both charges' relaxations, the points of both curves, and the searches for lower electronic states (190 atoms): 194 s on one H100.", "HSE06 relaxation of the perfect supercell, and band edges in the primitive cell, in our DFT code (190 atoms): 22 s on one H200.", "HSE06 electron–phonon couplings with the band edges in our DFT code (190 atoms): 145 s on one H100.", "DD-r²SCAN in our DFT code: both charges' relaxations, the points of both curves, and the searches for lower electronic states (190 atoms): 284 s on one H100.", "DD-r²SCAN relaxation of the perfect supercell, and band edges in the primitive cell, in our DFT code (190 atoms): 14 s on one H200.", "HISS in our DFT code: both charges' relaxations, the points of both curves, and the searches for lower electronic states (190 atoms): 259 s on one H100.", "HISS relaxation of the perfect supercell, and band edges in the primitive cell, in our DFT code (190 atoms): 28 s on one H200.", "r²SCAN in our DFT code: both charges' relaxations, the points of both curves, and the searches for lower electronic states (190 atoms): 769 s on 32 vCPUs (Intel Xeon 6975P-C).", "r²SCAN relaxation of the perfect supercell, and band edges in the primitive cell, in our DFT code (190 atoms): 12 s on 32 vCPUs (AMD EPYC)."]}